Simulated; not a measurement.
{"material": "amorphous SiO₂/largely crystalline HfO₂ with an oxide layer of 50% B and 50% Sc", "family": "dipole layers between amorphous silica and largely crystalline hafnia", "design": {"dopant": "B", "codopant": "Sc", "share": 50}, "added_cations_1e14_per_cm2": {"B": 3.63, "Sc": 3.63}, "method": "Learned potentials made this structure. NEP89 quenched the two films, and PET-MAD relaxed them, and then, with every mass set to 25 u, melted the middle of the stack at 5000 K, held it at 3200 K for 4.5 ps, cooled it to 1400 K in 9 ps and then to 100 K, and relaxed it. r²SCAN at 500 eV (PAW, Γ point, dipole correction) then relaxed it for up to 12 steps, towards 0.12 eV/Å. Atoms tagged 0 stayed where the potentials put them, and those tagged 2 moved as one body. The undoped stacks' and crystalline oxides' values were calculated beforehand in the DFT code, with the same PAW files. A threshold shift is the vacuum step of a blank, which is the same stack with a layer of HfO₂, less this stack's.", "check_against_measurements": "This method missed its check: for six elements, differences between mean shifts were 0.32 V off, where 0.25 was allowed and predicting no change gives 0.44. That supports a large change's direction, and not its size. The other quantities are unchecked. No measured shift was compared for B. Measured with Sc alone, in other stacks: −0.05 V for a whole film of its oxide, with fixed charge taken out (Adachi et al., ECS Transactions 11(4), 157, 2007).", "limits": "There is no silicon channel, gate metal or fixed charge, and the layer was put at the interface by hand. The potentials have no explicit long-range electrostatics. PET-MAD's energies favour large dipoles more than r²SCAN's do, so it probably exaggerates differences between layers. The slab's free faces can set its gap. The melt's height is fixed by an assumed volume for each oxide, which the added thickness mostly repeats.", "note": "This is one small glass. Its step scatters from glass to glass by 0.6 to 1.2 V, depending on the layer, so only the mean of many is a prediction. A state's shares are as the DFT code divides it among the atoms, and another division would give other shares.", "zero_of_the_shifts": "The blank only adds HfO₂ to HfO₂, which should shift nothing, yet its vacuum step lies 0.26 ± 0.05 V from that of the stack with no layer, for an unknown cause. So the zero of these shifts is unsure by about that much, and those from the blank were mostly more negative than the measured ones. This layer's mean shift is negative from the blank and positive from the stack with no layer, so the calculation doesn't show which way it moves a threshold.", "threshold_shift_of_all_cells_V": {"mean": -0.208, "standard_error": 0.075, "cells": 126, "mean_from_the_stack_with_no_layer": 0.061}, "r2SCAN": {"vacuum_step_hafnia_less_silica_eV": -0.265, "slab_gap_eV": 4.09, "highest_filled_state_shares": {"O": 0.95, "Si": 0.0, "Hf": 0.05, "B": 0.0, "Sc": 0.0}, "lowest_empty_state_shares": {"O": 0.3, "Si": 0.01, "Hf": 0.2, "B": 0.0, "Sc": 0.49}, "threshold_shift_V": -0.189, "largest_force_left_eV_per_angstrom": 0.101, "dopants": {"B": {"effective_coordination_number": 3.22, "oxygen_bond_angstrom": 1.397, "share_of_its_oxygens_on_Si": 0.58, "share_of_its_oxygens_on_Hf": 0.25}, "Sc": {"effective_coordination_number": 5.34, "oxygen_bond_angstrom": 2.103, "share_of_its_oxygens_on_Si": 0.44, "share_of_its_oxygens_on_Hf": 0.69}}, "Si_O_Si_bridges": 38, "oxygens_on_one_Si": 20, "O_O_bonds": 0}, "structure_from_the_learned_potentials": {"cell_angstrom": [10.5, 10.5, 29.0], "elements": "O O Si Si Si O O O Si O O Si O O Si O Si O Si Si O O O O O Si O Si O O O O Si O Si Si O O Si O O O O Si O O O O O O Si O O Si O O O O O O Si O Si O Si Si O O O Si Si O O O O O O O Hf O O Hf O Hf O Hf Hf O Hf O Hf Hf O O Hf O O O Hf O O O O O O Hf O O Hf O O Hf O O Hf O Hf O Hf O Hf Hf Hf O Hf O Hf O O O Hf O O O O O O O O O Hf O O Hf B B O O O O O Sc O O O B Sc Sc O O Sc B O O", "tags": "11100011100110011011101000011110000000100010011110101111001111101011100022111121112122111221121122212221122111211111211112212211121212112211111211111111111111111111", "positions_angstrom": [[5.426, 7.796, 13.86], [8.798, 0.845, 13.932], [9.844, 6.084, 10.242], [5.177, 0.056, 6.969], [10.236, 8.836, 7.354], [8.065, 0.122, 8.668], [3.849, 2.305, 14.569], [9.86, 0.464, 10.863], [5.299, 10.303, 12.396], [1.141, 4.42, 7.748], [4.697, 5.555, 5.788], [1.943, 3.282, 11.836], [0.777, 0.186, 14.498], [2.021, 5.082, 5.383], [1.091, 3.98, 6.182], [3.24, 4.92, 9.51], [4.736, 4.739, 12.083], [6.965, 6.523, 6.931], [9.089, 10.023, 9.813], [4.626, 4.081, 9.322], [0.838, 6.115, 9.525], [5.476, 10.496, 8.532], [8.553, 6.648, 9.378], [4.266, 1.364, 6.569], [8.49, 2.088, 6.939], [3.159, 6.142, 5.914], [2.283, 10.496, 5.598], [4.967, 10.485, 10.083], [3.254, 4.121, 12.17], [1.895, 2.575, 10.36], [4.848, 6.347, 12.101], [9.384, 10.019, 6.558], [2.674, 8.983, 6.112], [4.204, 9.258, 6.689], [2.622, 1.268, 6.582], [8.585, 3.684, 6.595], [8.774, 4.814, 7.775], [2.877, 6.382, 7.501], [2.845, 1.649, 9.452], [6.706, 0.15, 6.362], [2.934, 7.616, 5.23], [1.292, 8.655, 6.943], [1.649, 2.05, 12.839], [8.154, 0.487, 7.09], [1.854, 2.555, 6.003], [8.135, 9.041, 10.707], [4.139, 2.563, 9.032], [5.562, 1.009, 11.277], [5.418, 4.19, 10.719], [9.471, 7.399, 7.162], [5.109, 3.268, 14.659], [7.084, 4.106, 6.004], [8.862, 8.838, 13.231], [7.987, 9.937, 14.031], [5.131, 9.206, 11.146], [6.462, 6.502, 15.513], [10.009, 3.853, 5.749], [5.543, 4.683, 8.152], [2.902, 8.606, 15.665], [9.747, 7.09, 11.532], [8.445, 7.987, 11.893], [8.831, 7.013, 16.217], [2.285, 7.108, 16.104], [2.164, 1.002, 8.141], [7.881, 5.774, 15.758], [2.068, 5.464, 8.564], [6.577, 10.146, 13.353], [3.374, 0.314, 10.174], [6.565, 2.535, 14.91], [8.352, 6.4, 7.794], [6.032, 5.204, 6.678], [10.206, 9.215, 8.935], [9.542, 3.374, 22.126], [2.036, 10.234, 21.507], [9.983, 1.744, 20.2], [8.407, 10.335, 18.452], [10.395, 6.665, 17.952], [7.788, 4.666, 20.125], [3.479, 8.635, 21.955], [3.115, 5.77, 15.898], [5.007, 3.488, 18.633], [7.457, 8.916, 17.559], [10.121, 8.718, 23.77], [6.037, 3.613, 20.523], [2.067, 1.64, 23.432], [3.248, 1.598, 21.769], [4.258, 10.175, 15.454], [5.158, 5.617, 20.896], [8.701, 2.928, 14.553], [4.296, 3.416, 21.921], [8.853, 1.455, 21.921], [0.838, 0.149, 19.865], [6.072, 9.31, 19.113], [6.977, 4.79, 22.666], [6.001, 0.017, 20.868], [2.425, 3.194, 17.816], [9.933, 7.068, 21.884], [7.379, 7.781, 23.697], [6.104, 6.654, 22.745], [0.33, 0.716, 17.791], [10.047, 10.209, 21.63], [1.672, 3.59, 21.632], [2.148, 8.686, 23.586], [6.936, 1.997, 21.375], [5.671, 8.7, 16.057], [0.793, 6.961, 23.345], [1.89, 6.85, 21.647], [2.156, 1.879, 19.992], [5.674, 7.289, 19.695], [2.551, 5.145, 19.519], [2.059, 5.065, 23.655], [3.55, 1.527, 18.294], [0.011, 2.58, 15.235], [4.118, 10.352, 13.494], [9.061, 1.789, 18.359], [3.491, 7.864, 20.117], [8.886, 5.278, 21.886], [7.55, 7.179, 18.559], [1.141, 3.65, 19.504], [2.665, 10.294, 18.807], [1.403, 6.998, 19.522], [3.19, 5.211, 21.946], [0.679, 3.423, 23.326], [2.75, 0.622, 16.396], [8.549, 8.578, 22.292], [10.063, 1.458, 23.614], [3.792, 4.901, 17.614], [10.422, 5.342, 20.124], [0.736, 4.334, 11.982], [7.546, 10.371, 22.29], [6.409, 2.715, 17.086], [10.083, 5.248, 23.667], [8.014, 9.688, 15.62], [5.563, 8.426, 21.508], [7.55, 7.062, 21.232], [0.584, 8.777, 19.441], [4.109, 6.801, 23.007], [4.474, 0.059, 22.193], [7.253, 2.437, 18.882], [8.349, 1.925, 16.473], [8.884, 5.456, 18.588], [4.709, 1.358, 20.044], [4.925, 6.348, 18.166], [0.855, 10.308, 23.22], [5.851, 7.652, 15.151], [10.223, 7.385, 16.591], [8.42, 4.894, 14.539], [7.091, 7.154, 12.243], [9.291, 4.626, 10.788], [2.295, 7.458, 17.728], [9.998, 3.651, 18.274], [1.849, 1.871, 14.894], [9.384, 2.949, 12.557], [5.02, 3.984, 16.151], [5.455, 4.251, 13.433], [5.806, 7.104, 12.705], [9.869, 0.241, 15.896], [1.685, 9.475, 17.295], [10.282, 8.844, 16.733], [7.704, 4.703, 17.018], [10.438, 0.948, 12.658], [9.921, 3.963, 11.789], [0.739, 6.938, 15.671], [5.195, 1.054, 16.985]]}, "structure_after_r2SCAN": {"cell_angstrom": [10.5, 10.5, 29.0], "elements": "O O Si Si Si O O O Si O O Si O O Si O Si O Si Si O O O O O Si O Si O O O O Si O Si Si O O Si O O O O Si O O O O O O Si O O Si O O O O O O Si O Si O Si Si O O O Si Si O O O O O O O Hf O O Hf O Hf O Hf Hf O Hf O Hf Hf O O Hf O O O Hf O O O O O O Hf O O Hf O O Hf O O Hf O Hf O Hf O Hf Hf Hf O Hf O Hf O O O Hf O O O O O O O O O Hf O O Hf B B O O O O O Sc O O O B Sc Sc O O Sc B O O", "tags": "11100011100110011011101000011110000000100010011110101111001111101011100022111121112122111221121122212221122111211111211112212211121212112211111211111111111111111111", "positions_angstrom": [[5.739, 7.79, 13.884], [9.111, 0.79, 13.818], [9.891, 6.097, 10.23], [5.177, 0.056, 6.969], [10.236, 8.836, 7.354], [8.065, 0.122, 8.668], [4.394, 2.126, 14.426], [9.927, 0.456, 10.818], [5.442, 10.339, 12.424], [1.141, 4.42, 7.748], [4.697, 5.555, 5.788], [2.126, 3.286, 11.78], [1.139, 0.022, 14.258], [2.021, 5.082, 5.383], [1.091, 3.98, 6.182], [3.24, 4.902, 9.504], [4.913, 4.718, 12.094], [6.965, 6.523, 6.931], [9.106, 10.034, 9.804], [4.645, 4.093, 9.327], [0.869, 6.159, 9.494], [5.476, 10.496, 8.532], [8.573, 6.628, 9.38], [4.266, 1.364, 6.569], [8.49, 2.088, 6.939], [3.159, 6.142, 5.914], [2.283, 10.496, 5.598], [5.056, 10.498, 10.11], [3.456, 4.058, 12.173], [1.951, 2.602, 10.294], [4.894, 6.324, 12.239], [9.384, 10.019, 6.558], [2.674, 8.983, 6.112], [4.204, 9.258, 6.689], [2.622, 1.268, 6.582], [8.585, 3.684, 6.595], [8.774, 4.814, 7.775], [2.877, 6.382, 7.501], [2.905, 1.64, 9.432], [6.706, 0.15, 6.362], [2.934, 7.616, 5.23], [1.292, 8.655, 6.943], [1.952, 1.98, 12.699], [8.154, 0.487, 7.09], [1.854, 2.555, 6.003], [8.147, 9.057, 10.688], [4.203, 2.559, 9.037], [5.685, 1.032, 11.288], [5.517, 4.264, 10.664], [9.471, 7.399, 7.162], [5.585, 3.171, 14.556], [7.084, 4.106, 6.004], [8.771, 8.778, 13.203], [8.166, 10.001, 14.045], [5.303, 9.233, 11.17], [7.001, 6.433, 15.309], [10.009, 3.853, 5.749], [5.543, 4.683, 8.152], [3.423, 8.506, 15.59], [9.803, 7.12, 11.499], [8.461, 7.962, 11.833], [9.387, 6.895, 16.095], [2.835, 6.996, 15.976], [2.164, 1.002, 8.141], [8.414, 5.71, 15.593], [2.068, 5.464, 8.564], [6.627, 10.323, 13.603], [3.459, 0.33, 10.189], [7.091, 2.551, 14.806], [8.352, 6.4, 7.794], [6.032, 5.204, 6.678], [10.206, 9.215, 8.935], [10.179, 3.31, 21.993], [2.674, 10.17, 21.374], [10.615, 1.708, 20.059], [8.954, 10.28, 18.474], [10.935, 6.603, 17.85], [8.398, 4.601, 19.983], [4.116, 8.571, 21.823], [3.696, 5.685, 15.736], [5.574, 3.445, 18.51], [7.969, 8.897, 17.537], [10.758, 8.654, 23.638], [6.658, 3.532, 20.394], [2.704, 1.576, 23.299], [3.885, 1.534, 21.636], [4.772, 10.073, 15.33], [5.784, 5.556, 20.768], [9.207, 2.87, 14.5], [4.933, 3.352, 21.789], [9.491, 1.391, 21.789], [1.452, 0.089, 19.745], [6.585, 9.259, 18.991], [7.615, 4.726, 22.534], [6.63, -0.037, 20.747], [2.976, 3.114, 17.716], [10.57, 7.004, 21.752], [8.017, 7.717, 23.564], [6.741, 6.59, 22.613], [0.866, 0.601, 17.659], [10.684, 10.145, 21.498], [2.309, 3.526, 21.5], [2.785, 8.622, 23.453], [7.57, 1.929, 21.246], [6.168, 8.585, 16.052], [1.431, 6.897, 23.213], [2.528, 6.786, 21.514], [2.761, 1.802, 19.872], [6.189, 7.217, 19.559], [3.127, 5.075, 19.399], [2.697, 5.001, 23.522], [4.124, 1.459, 18.164], [0.544, 2.419, 15.066], [4.192, 10.242, 13.425], [9.636, 1.728, 18.234], [4.13, 7.801, 19.986], [9.524, 5.214, 21.754], [8.098, 7.123, 18.433], [1.709, 3.558, 19.382], [3.271, 10.228, 18.672], [1.933, 6.876, 19.414], [3.828, 5.147, 21.814], [1.316, 3.359, 23.194], [3.26, 0.498, 16.256], [9.187, 8.514, 22.159], [10.7, 1.394, 23.481], [4.315, 4.852, 17.503], [11.007, 5.266, 19.99], [0.944, 4.357, 11.947], [8.184, 10.307, 22.157], [6.938, 2.665, 16.985], [10.72, 5.184, 23.534], [8.418, 9.71, 15.61], [6.201, 8.362, 21.376], [8.204, 6.997, 21.113], [1.252, 8.718, 19.257], [4.746, 6.737, 22.874], [5.112, -0.005, 22.061], [7.83, 2.397, 18.76], [8.883, 1.833, 16.369], [9.414, 5.381, 18.426], [5.326, 1.308, 19.916], [5.518, 6.251, 18.012], [1.492, 10.244, 23.087], [6.308, 7.574, 15.122], [10.766, 7.281, 16.478], [8.972, 4.841, 14.375], [7.148, 7.045, 12.088], [9.444, 4.62, 10.796], [2.861, 7.27, 17.617], [10.562, 3.584, 18.132], [2.349, 1.633, 14.675], [9.686, 2.863, 12.463], [5.473, 3.859, 16.047], [5.788, 4.176, 13.318], [5.939, 7.055, 12.714], [10.371, 0.088, 15.766], [2.237, 9.339, 17.235], [10.812, 8.743, 16.597], [8.225, 4.623, 16.846], [10.736, 0.874, 12.546], [10.142, 3.945, 11.748], [1.285, 6.817, 15.57], [5.746, 0.986, 16.861]]}, "run_times": ["melt and quench of 2 cells with the learned potential PET-MAD, 64 runs (164 atoms): 2,344 to 6,112 s each on 4 vCPUs (AMD EPYC, Intel Xeon).", "r²SCAN relaxation, 128 runs (164 atoms): 100 to 1,274 s each on 16 vCPUs (AMD EPYC, Intel Xeon).", "HSE06 single point, 4 runs (164 atoms): 484 to 896 s each on 16 vCPUs (AMD EPYC, Intel Xeon)."]}